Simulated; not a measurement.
{"material": "amorphous SiO₂/largely crystalline HfO₂ with an oxide layer of 75% Ti and 25% Ho", "family": "dipole layers between amorphous silica and largely crystalline hafnia", "design": {"dopant": "Ho", "codopant": "Ti", "share": 75}, "added_cations_1e14_per_cm2": {"Ho": 1.81, "Ti": 5.44}, "method": "Learned potentials made this structure. NEP89 quenched the two films, and PET-MAD relaxed them, and then, with every mass set to 25 u, melted the middle of the stack at 5000 K, held it at 3200 K for 4.5 ps, cooled it to 1400 K in 9 ps and then to 100 K, and relaxed it. r²SCAN in our DFT code at 500 eV (PAW, Γ point, dipole correction) then relaxed it for up to 12 steps, towards 0.12 eV/Å. Atoms tagged 0 stayed where the potentials put them, and those tagged 2 moved as one body. The undoped stacks' and crystalline oxides' values were calculated beforehand in our DFT code, with the same PAW files. A threshold shift is the vacuum step of a blank, which is the same stack with a layer of HfO₂, less this stack's. The learned potential is poor for open 4f shells, so it melted Y in place of Ho, and only the DFT relaxation tells the two apart. There Ho is trivalent, with its 4f electrons held in the core, so their levels are left out of the gap.", "check_against_measurements": "This method missed its check: for six elements, differences between mean shifts were 0.32 V off, where 0.25 was allowed and predicting no change gives 0.44. That supports a large change's direction, and not its size. The other quantities are unchecked. No measured shift was compared for Ho. Measured with Ti alone, in other stacks: about +0.25 V for 1 nm of its oxide (Maeng et al., Applied Physics Letters 96, 082905, 2010).", "limits": "There is no silicon channel, gate metal or fixed charge, and the layer was put at the interface by hand. The potentials have no explicit long-range electrostatics. PET-MAD's energies favour large dipoles more than r²SCAN's do, so it probably exaggerates differences between layers. The slab's free faces can set its gap. The melt's height is fixed by an assumed volume for each oxide, which the added thickness mostly repeats.", "note": "This is one small glass. Its step scatters from glass to glass by 0.6 to 1.2 V, depending on the layer, so only the mean of many is a prediction. A state's shares are as our DFT code divides it among the atoms, and another division would give other shares.", "caution": "Some of these results are doubtful; see the notes after them.", "zero_of_the_shifts": "The blank only adds HfO₂ to HfO₂, which should shift nothing, yet its vacuum step lies 0.26 ± 0.05 V from that of the stack with no layer, for an unknown cause. So the zero of these shifts is unsure by about that much, and those from the blank were mostly more negative than the measured ones. This layer's mean shift is negative from the blank and positive from the stack with no layer, so the calculation doesn't show which way it moves a threshold.", "threshold_shift_of_all_cells_V": {"mean": -0.212, "standard_error": 0.063, "cells": 127, "mean_from_the_stack_with_no_layer": 0.057}, "r2SCAN": {"vacuum_step_hafnia_less_silica_eV": -0.525, "slab_gap_eV": 3.424, "highest_filled_state_shares": {"O": 0.95, "Si": 0.0, "Hf": 0.05, "Ti": 0.0, "Ho": 0.0}, "lowest_empty_state_shares": {"O": 0.21, "Si": 0.01, "Hf": 0.01, "Ti": 0.77, "Ho": 0.01}, "threshold_shift_V": -1.063, "largest_force_left_eV_per_angstrom": 0.095, "dopants": {"Ho": {"effective_coordination_number": 4.09, "oxygen_bond_angstrom": 2.196, "share_of_its_oxygens_on_Si": 0.62, "share_of_its_oxygens_on_Hf": 0.12}, "Ti": {"effective_coordination_number": 4.11, "oxygen_bond_angstrom": 1.866, "share_of_its_oxygens_on_Si": 0.43, "share_of_its_oxygens_on_Hf": 0.43}}, "Si_O_Si_bridges": 40, "oxygens_on_one_Si": 15, "O_O_bonds": 0}, "structure_from_the_learned_potentials": {"cell_angstrom": [10.5, 10.5, 29.0], "elements": "O Si O O Si O O O O O O O Si Si O O Si Si O O Si O O O O O O Si Si O Si Si O Si Si Si O Si O O O Si Si O O O O O Si Si O O Si Si O O O O O O Si O O O O Si O O O O Si O O O O Hf O O Hf O O O O O O O Hf O O O O O O Hf O O O O Hf O O O Hf Hf O O Hf Hf O O O O O O O O Hf O Hf O Hf Hf O Hf O Hf O Hf O Hf Hf O Hf O O Hf O Hf Hf O O Hf O Hf O Ti O Ti O O O Ti O O O Ti O O O Ti O Ho O Ti Ho O O", "tags": "11101010001001110000010010011111101100010101111100010010000101001011001012222211221111222121212211221211112221111112122212222121211121212221121111111111111111111111111", "positions_angstrom": [[4.144, 2.438, 12.19], [1.499, 7.224, 11.57], [10.417, 1.078, 9.778], [10.174, 3.996, 5.209], [5.498, 1.771, 11.632], [6.128, 1.006, 5.686], [5.493, 1.718, 10.005], [4.032, 7.667, 8.31], [0.287, 7.834, 7.524], [8.171, 8.088, 7.874], [6.801, 2.714, 12.012], [9.475, 1.37, 5.6], [5.433, 10.312, 6.581], [2.87, 3.837, 9.317], [9.584, 9.048, 9.857], [1.529, 0.656, 19.6], [9.619, 8.668, 8.274], [2.504, 10.096, 6.842], [2.319, 4.42, 5.587], [2.261, 8.677, 6.04], [0.765, 8.012, 5.98], [6.981, 7.304, 9.895], [1.303, 0.606, 6.47], [10.314, 9.224, 5.369], [8.93, 4.363, 12.447], [5.412, 8.695, 6.263], [7.575, 3.194, 5.51], [9.238, 6.077, 16.498], [4.7, 9.306, 12.007], [2.994, 4.451, 10.711], [6.844, 6.987, 11.462], [9.22, 0.129, 10.314], [10.255, 3.845, 9.722], [4.936, 7.294, 7.006], [7.29, 4.223, 12.361], [0.61, 2.468, 10.053], [6.409, 2.52, 7.813], [6.594, 1.3, 8.874], [6.242, 6.45, 7.453], [1.152, 2.354, 11.564], [8.523, 5.543, 8.432], [10.318, 5.214, 12.744], [10.264, 0.127, 6.254], [7.938, 0.859, 9.6], [7.891, 5.714, 15.655], [0.896, 8.565, 12.266], [6.661, 5.361, 11.381], [2.517, 6.842, 12.787], [9.132, 2.937, 5.917], [0.816, 5.0, 5.841], [6.099, 10.469, 8.064], [2.111, 7.606, 10.095], [6.217, 2.586, 6.188], [9.75, 4.507, 8.306], [0.323, 6.071, 11.433], [9.269, 3.171, 7.521], [0.504, 5.069, 7.439], [4.152, 6.164, 6.129], [0.719, 6.55, 5.276], [4.101, 9.268, 10.495], [3.755, 4.588, 6.36], [1.131, 4.302, 13.308], [2.544, 9.824, 8.434], [3.454, 4.271, 7.924], [7.993, 7.324, 12.551], [7.463, 6.754, 8.446], [1.918, 2.582, 9.054], [9.026, 0.06, 11.882], [3.888, 0.28, 6.44], [4.923, 3.544, 5.861], [3.174, 8.595, 9.347], [9.679, 10.195, 7.716], [9.298, 0.837, 20.095], [2.765, 2.498, 21.771], [0.04, 2.49, 21.966], [4.17, 7.74, 22.261], [2.798, 0.741, 23.722], [8.049, 0.742, 23.723], [10.474, 4.343, 18.589], [1.172, 0.535, 16.675], [0.033, 5.986, 21.97], [8.043, 4.241, 23.737], [3.858, 4.202, 20.017], [6.318, 5.15, 19.364], [10.406, 4.9, 16.373], [2.383, 3.901, 15.738], [9.416, 4.237, 22.262], [2.794, 4.238, 23.732], [0.359, 0.735, 23.781], [2.776, 9.05, 15.764], [2.757, 5.984, 21.774], [6.832, 0.505, 19.619], [8.007, 5.984, 21.776], [7.857, 6.298, 19.67], [8.016, 2.5, 21.776], [0.04, 9.485, 21.962], [4.049, 0.79, 20.048], [3.56, 7.699, 20.207], [1.507, 2.489, 23.354], [8.046, 7.738, 23.727], [9.263, 7.796, 20.209], [5.605, 7.744, 23.791], [4.975, 4.364, 18.244], [2.658, 1.928, 16.14], [4.308, 9.466, 18.093], [9.036, 4.219, 20.127], [4.17, 4.241, 22.261], [6.758, 2.492, 23.358], [5.286, 9.489, 21.97], [4.641, 1.009, 16.026], [6.267, 2.69, 18.476], [2.068, 6.824, 15.478], [6.996, 7.973, 19.046], [8.822, 5.676, 18.029], [5.585, 0.198, 12.16], [0.355, 7.738, 23.786], [5.299, 0.835, 18.227], [5.609, 0.741, 23.784], [9.421, 7.736, 22.258], [5.602, 4.241, 23.79], [8.221, 9.427, 19.493], [4.175, 0.743, 22.258], [2.794, 7.738, 23.729], [6.753, 5.99, 23.362], [5.291, 2.493, 21.969], [7.86, 2.37, 19.655], [5.283, 5.992, 21.975], [2.915, 9.512, 19.601], [2.764, 9.488, 21.773], [2.555, 5.949, 19.641], [0.013, 1.054, 18.319], [0.914, 6.082, 18.632], [1.506, 9.485, 23.354], [1.251, 2.747, 17.965], [8.016, 9.488, 21.774], [2.547, 2.498, 19.652], [0.352, 4.236, 23.788], [9.426, 0.737, 22.256], [6.756, 9.49, 23.356], [9.157, 2.559, 18.118], [3.749, 6.055, 17.983], [1.502, 5.985, 23.358], [1.36, 4.099, 20.078], [0.679, 8.941, 16.626], [5.624, 7.9, 12.163], [2.175, 8.331, 13.97], [1.915, 8.504, 18.175], [3.686, 7.958, 16.916], [2.344, 1.847, 14.139], [10.249, 6.15, 14.05], [9.658, 7.596, 16.345], [1.311, 5.228, 15.116], [0.556, 9.162, 14.622], [7.232, 9.48, 14.551], [3.613, 9.269, 13.187], [6.419, 0.489, 15.425], [5.076, 7.592, 15.922], [5.496, 4.293, 16.284], [3.774, 2.432, 17.967], [6.933, 3.979, 15.399], [9.676, 9.747, 17.959], [6.667, 7.39, 14.556], [7.181, 2.187, 15.148], [2.412, 2.887, 12.714], [9.413, 8.962, 13.173], [6.56, 4.666, 13.758], [6.864, 0.132, 17.061]]}, "structure_after_r2SCAN": {"cell_angstrom": [10.5, 10.5, 29.0], "elements": "O Si O O Si O O O O O O O Si Si O O Si Si O O Si O O O O O O Si Si O Si Si O Si Si Si O Si O O O Si Si O O O O O Si Si O O Si Si O O O O O O Si O O O O Si O O O O Si O O O O Hf O O Hf O O O O O O O Hf O O O O O O Hf O O O O Hf O O O Hf Hf O O Hf Hf O O O O O O O O Hf O Hf O Hf Hf O Hf O Hf O Hf O Hf Hf O Hf O O Hf O Hf Hf O O Hf O Hf O Ti O Ti O O O Ti O O O Ti O O O Ti O Ho O Ti Ho O O", "tags": "11101010001001110000010010011111101100010101111100010010000101001011001012222211221111222121212211221211112221111112122212222121211121212221121111111111111111111111111", "positions_angstrom": [[4.238, 2.529, 12.171], [1.498, 7.314, 11.528], [10.399, 1.072, 9.811], [10.174, 3.996, 5.209], [5.556, 1.829, 11.598], [6.128, 1.006, 5.686], [5.492, 1.769, 9.975], [4.032, 7.667, 8.31], [0.287, 7.834, 7.524], [8.171, 8.088, 7.874], [6.883, 2.75, 11.952], [9.475, 1.37, 5.6], [5.433, 10.312, 6.581], [2.874, 3.784, 9.299], [9.591, 9.044, 9.853], [1.533, 1.204, 19.484], [9.619, 8.668, 8.274], [2.504, 10.096, 6.842], [2.319, 4.42, 5.587], [2.261, 8.677, 6.04], [0.765, 8.012, 5.98], [6.981, 7.328, 9.888], [1.303, 0.606, 6.47], [10.314, 9.224, 5.369], [8.981, 4.428, 12.354], [5.412, 8.695, 6.263], [7.575, 3.194, 5.51], [9.266, 6.532, 16.309], [4.759, 9.385, 11.955], [2.987, 4.385, 10.704], [6.879, 7.045, 11.468], [9.208, 0.107, 10.338], [10.265, 3.84, 9.714], [4.936, 7.294, 7.006], [7.346, 4.262, 12.322], [0.607, 2.457, 10.056], [6.409, 2.52, 7.813], [6.594, 1.3, 8.874], [6.242, 6.45, 7.453], [1.199, 2.375, 11.549], [8.523, 5.543, 8.432], [10.333, 5.325, 12.609], [10.264, 0.127, 6.254], [7.927, 0.841, 9.612], [7.897, 6.1, 15.528], [0.887, 8.645, 12.236], [6.694, 5.418, 11.381], [2.534, 6.95, 12.727], [9.132, 2.937, 5.917], [0.816, 5.0, 5.841], [6.099, 10.469, 8.064], [2.115, 7.676, 10.064], [6.217, 2.586, 6.188], [9.75, 4.507, 8.306], [0.341, 6.162, 11.295], [9.269, 3.171, 7.521], [0.504, 5.069, 7.439], [4.152, 6.164, 6.129], [0.719, 6.55, 5.276], [4.148, 9.304, 10.456], [3.755, 4.588, 6.36], [1.137, 4.444, 13.182], [2.544, 9.824, 8.434], [3.454, 4.271, 7.924], [8.012, 7.441, 12.544], [7.463, 6.754, 8.446], [1.9, 2.556, 9.022], [9.011, 0.024, 11.901], [3.888, 0.28, 6.44], [4.923, 3.544, 5.861], [3.201, 8.623, 9.335], [9.679, 10.195, 7.716], [9.322, 1.397, 19.929], [2.775, 3.07, 21.639], [0.05, 3.062, 21.834], [4.18, 8.312, 22.129], [2.808, 1.313, 23.59], [8.059, 1.314, 23.59], [10.519, 4.886, 18.444], [1.259, 0.976, 16.573], [0.043, 6.558, 21.838], [8.053, 4.813, 23.604], [3.896, 4.749, 19.873], [6.405, 5.648, 19.169], [10.418, 5.334, 16.231], [2.43, 4.254, 15.602], [9.426, 4.809, 22.129], [2.804, 4.81, 23.599], [0.369, 1.307, 23.648], [2.799, 9.326, 15.731], [2.767, 6.556, 21.642], [6.843, 1.098, 19.6], [8.017, 6.556, 21.644], [7.901, 6.856, 19.531], [8.026, 3.072, 21.643], [0.05, 10.057, 21.83], [4.054, 1.355, 19.938], [3.592, 8.253, 20.075], [1.517, 3.061, 23.221], [8.056, 8.31, 23.594], [9.265, 8.39, 20.057], [5.615, 8.316, 23.659], [5.015, 4.872, 18.109], [2.762, 2.316, 16.042], [4.331, 10.015, 18.049], [9.076, 4.785, 19.982], [4.18, 4.813, 22.128], [6.768, 3.064, 23.226], [5.296, 10.061, 21.837], [4.779, 1.402, 15.997], [6.328, 3.205, 18.308], [2.023, 7.124, 15.274], [6.981, 8.501, 18.93], [8.898, 6.276, 17.882], [5.659, 0.253, 12.079], [0.365, 8.31, 23.654], [5.353, 1.363, 18.2], [5.619, 1.313, 23.651], [9.431, 8.308, 22.126], [5.612, 4.813, 23.658], [8.188, 9.988, 19.303], [4.185, 1.315, 22.125], [2.804, 8.31, 23.596], [6.763, 6.562, 23.229], [5.301, 3.065, 21.836], [7.912, 2.952, 19.523], [5.293, 6.564, 21.843], [2.9, 10.073, 19.517], [2.774, 10.06, 21.641], [2.587, 6.498, 19.513], [0.032, 1.574, 18.174], [0.988, 6.61, 18.422], [1.516, 10.057, 23.221], [1.269, 3.252, 17.864], [8.026, 10.06, 21.642], [2.562, 3.044, 19.527], [0.362, 4.808, 23.655], [9.436, 1.309, 22.124], [6.766, 10.062, 23.223], [9.18, 3.098, 17.963], [3.812, 6.587, 17.873], [1.512, 6.557, 23.225], [1.396, 4.671, 19.938], [0.735, 9.399, 16.53], [5.653, 7.973, 12.163], [2.202, 8.531, 13.904], [1.931, 9.022, 18.124], [3.814, 8.472, 16.979], [2.461, 2.124, 14.074], [10.257, 6.35, 13.852], [9.676, 8.047, 16.015], [1.329, 5.526, 14.923], [0.694, 9.552, 14.502], [7.264, 9.758, 14.571], [3.688, 9.388, 13.145], [6.543, 0.779, 15.494], [5.172, 8.075, 15.954], [5.531, 4.721, 16.15], [3.82, 2.935, 17.856], [7.03, 4.262, 15.426], [9.714, 10.246, 17.8], [6.619, 7.732, 14.507], [7.336, 2.457, 15.268], [2.487, 3.07, 12.586], [9.48, 9.013, 13.259], [6.656, 4.682, 13.728], [6.948, 0.431, 17.158]]}, "notes_on_the_results": {"known_limit": "Where our DFT code holds a lanthanide's 4f shell in the core, it uses pslibrary's PAW files with an added f projector. That projector was set by agreement with VASP, so a repeat in VASP isn't wholly independent. "}, "run_times": ["melt and quench of 2 cells with the learned potential PET-MAD, 64 runs (167 atoms): 1,998 to 6,622 s each on 4 vCPUs (AMD EPYC, Intel Xeon).", "r²SCAN relaxation in our DFT code, 128 runs (167 atoms): 124 to 1,223 s each on 16 vCPUs (AMD EPYC, Intel Xeon).", "HSE06 single point in our DFT code, 4 runs (167 atoms): 518 to 1,206 s each on 16 vCPUs (AMD EPYC, Intel Xeon)."]}